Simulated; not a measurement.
{"formula": "Al2O3", "space_group": "R-3c", "property": "a dopant's or impurity's charge states, levels and formation energy", "of": {"defect": "interstitial P"}, "series": ["Guests between the atoms in Al2O3 (R-3c)", "P between the atoms in different crystals"], "results": {"r²SCAN": {"method": {"name": "r²SCAN supercell at one k-point, searched from several starting structures in PBEsol, with more supplied afterwards, corrected for its size, and set against HSE06's band edges, with the energies of the states that are stable or nearly so from a larger supercell of 190 atoms", "program": "VASP 6.6.1 for the supercells and the alignment of the band edges, and our DFT code for the host's permittivities, gap in HSE06 and competing phases, with our own scripts for the search, the relaxations and the size correction", "known_error": "As it's run here, against 10 measured levels of interstitials (all in Si or Ge), this method was 0.08 eV off on average, or 7% of the gap (18% at worst), where guessing mid-gap is 27% off. Any that it didn't find in the gap (2) count as at its edge. That passed our mark. The tests of the method as it's run here weren't blind: the calculation, and our rules for which values count, were refined after results on those cases had been seen, though nothing was fitted to them. Formation energies were checked only for 8 interstitial 3d metals in Si, and were 0.43 eV (16%) from measured ones on average, and mostly too low.", "formation_energies": "They are VASP's, all lowered by 0.05 eV, which is our DFT code's difference from it on single points at a charge of +3, each with its own elements. That is because VASP's PAW files here are lighter. At a charge of +5 the shifted energy still lies about 0.10 eV above our DFT code's."}, "values": {"host_band_gap_in_HSE06_eV": 8.11, "stable_charges": [5, 4, 3, 1, -1, -3], "transition_levels": [{"charges": "+5/+4", "above_valence_band_eV": 1.89, "below_conduction_band_eV": 6.22}, {"charges": "+4/+3", "above_valence_band_eV": 2.32, "below_conduction_band_eV": 5.79}, {"charges": "+3/+1", "above_valence_band_eV": 4.75, "below_conduction_band_eV": 3.36}, {"charges": "+1/-1", "above_valence_band_eV": 5.62, "below_conduction_band_eV": 2.49}, {"charges": "-1/-3", "above_valence_band_eV": 5.76, "below_conduction_band_eV": 2.35}], "formation_energy_with_fermi_level_at_valence_band_top_eV": {"+5": -8.85, "+4": -6.96, "+3": -4.63, "+2": 0.95, "+1": 4.86, "-1": 16.1, "-2": 22.72, "-3": 27.62}, "formation_energy_with_fermi_level_in_mid_gap_eV": 7.53, "growth_for_these_energies": {"favours_the_defect": "most", "chemical_potentials_from_elements_at_0_K_eV": {"P": 0.0}, "in_equilibrium_with": ["elemental P"]}, "unpaired_electrons": {"+5": 0, "+4": 1, "+3": 0, "+1": 0, "-1": 0, "-3": 0}}, "bader_charges": {"method": "Bader's partition of r²SCAN's density in our DFT code, on VASP's structures and spins, in units of e. They are usually much smaller than formal charges.", "by_the_cell's_charge": {"+5": {"guest": 3.84, "nearest_neighbours": [{"element": "O", "count": 4, "mean_charge": -1.64, "in_the_perfect_crystal": -1.73}]}, "+4": {"guest": 2.98, "nearest_neighbours": [{"element": "O", "count": 3, "mean_charge": -1.64, "in_the_perfect_crystal": -1.73}]}, "+3": {"guest": 2.33, "nearest_neighbours": [{"element": "O", "count": 3, "mean_charge": -1.66, "in_the_perfect_crystal": -1.73}]}, "+1": {"guest": 0.65, "nearest_neighbours": [{"element": "Al", "count": 2, "mean_charge": 2.53, "in_the_perfect_crystal": 2.6}, {"element": "O", "count": 3, "mean_charge": -1.62, "in_the_perfect_crystal": -1.73}]}, "−1": {"guest": -0.87, "nearest_neighbours": [{"element": "O", "count": 1, "mean_charge": -1.64, "in_the_perfect_crystal": -1.73}]}, "−3": {"guest": -2.32, "nearest_neighbours": [{"element": "Al", "count": 4, "mean_charge": 2.54, "in_the_perfect_crystal": 2.6}]}}}, "second_code": {"method": "Our DFT code repeated the stable states in r²SCAN as single points on VASP's structures and spins, with its own PAW files and its own energies of the elements. It then searched each for a lower electronic state, with the spin free and the atoms held. The structures, the band edges, any change in a larger supercell and any hydrogen-like estimate are taken from the first calculation, so those aren't checked.", "levels_above_valence_band": {"(+5/+4)": {"VASP_eV": 1.89, "dft_eV": 2.01, "difference_as_percent_of_the_gap": 1.5}, "(+4/+3)": {"VASP_eV": 2.32, "dft_eV": 2.31, "difference_as_percent_of_the_gap": -0.2}, "(+3/+1)": {"VASP_eV": 4.75, "dft_eV": 4.75, "difference_as_percent_of_the_gap": 0.1}, "(+1/−1)": {"VASP_eV": 5.62, "dft_eV": 5.63, "difference_as_percent_of_the_gap": 0.1}, "(−1/−3)": {"VASP_eV": 5.76, "dft_eV": 5.72, "difference_as_percent_of_the_gap": -0.5}}, "formation_energy_from_the_elements_in_mid_gap": {"VASP_eV": 7.58, "dft_eV": 7.53, "difference_as_percent": -0.7}, "search_by_charge": {"+5": "It found no state more than 0.05 eV lower.", "+4": "It found no state more than 0.05 eV lower.", "+3": "It found no state more than 0.05 eV lower.", "+1": "It found no state more than 0.05 eV lower.", "−1": "It found no state more than 0.05 eV lower.", "−3": "It found no state more than 0.05 eV lower."}}, "g0w0": {"method": "Our DFT code ran G₀W₀ from r²SCAN, without spin–orbit coupling, on the host's own cell, with a k-mesh of 3×3×3, and on the defect's closed shells, with the supercell's 80 sites and one k-point. A closed shell's quasiparticle gives the level with the atoms held, and our own code corrects that for the cell's size, taking its charge as a point. VASP's energy of the relaxation that follows is added where an electron leaves, and subtracted where one arrives. A level that takes several electrons at once is the mean of its steps. These levels weren't converged in the cell's size or checked against measurements, and a d or f level can depend strongly on the functional from which G₀W₀ starts.", "host's_gap_eV": 9.68, "levels": {"(+5/+4)": {"r²SCAN's_level_as_percent_of_HSE06's_gap": 23, "G₀W₀'s_level_above_its_valence_band_eV": 2.77, "as_percent_of_its_gap": 29, "steps": [{"from_charge": 5, "to_charge": 4, "G₀W₀'s_level_with_the_atoms_held_eV": 6.49, "change_in_a_larger_supercell_eV": -0.24}]}, "(+4/+3)": {"r²SCAN's_level_as_percent_of_HSE06's_gap": 29, "G₀W₀'s_level_above_its_valence_band_eV": 2.71, "as_percent_of_its_gap": 28, "steps": [{"from_charge": 3, "to_charge": 4, "G₀W₀'s_level_with_the_atoms_held_eV": 1.15, "r²SCAN's_relaxation_energy_in_the_first_supercell_eV": 1.65, "change_in_a_larger_supercell_eV": -0.09}]}, "(+1/−1)": {"r²SCAN's_level_as_percent_of_HSE06's_gap": 69, "G₀W₀'s_level_above_its_valence_band_eV": 6.45, "as_percent_of_its_gap": 67, "steps": [{"from_charge": 1, "to_charge": 0, "G₀W₀'s_level_with_the_atoms_held_eV": 9.91, "r²SCAN's_relaxation_energy_in_the_first_supercell_eV": 2.19, "change_in_a_larger_supercell_eV": 0.04}, {"from_charge": -1, "to_charge": 0, "G₀W₀'s_level_with_the_atoms_held_eV": 3.73, "r²SCAN's_relaxation_energy_in_the_first_supercell_eV": 1.5, "change_in_a_larger_supercell_eV": -0.1}]}, "(−1/−3)": {"r²SCAN's_level_as_percent_of_HSE06's_gap": 71, "G₀W₀'s_level_above_its_valence_band_eV": 6.47, "as_percent_of_its_gap": 67, "steps": [{"from_charge": -1, "to_charge": -2, "G₀W₀'s_level_with_the_atoms_held_eV": 9.9, "r²SCAN's_relaxation_energy_in_the_first_supercell_eV": 2.62, "change_in_a_larger_supercell_eV": 0.15}, {"from_charge": -3, "to_charge": -2, "G₀W₀'s_level_with_the_atoms_held_eV": 4.38, "r²SCAN's_relaxation_energy_in_the_first_supercell_eV": 1.18, "change_in_a_larger_supercell_eV": -0.05}]}}}}, "HSE06": {"method": {"name": "HSE06 supercell at one k-point, with the atoms relaxed from where r²SCAN left them after a search in PBEsol, and from the structures that were supplied afterwards, and corrected for its size, with r²SCAN's changes of energy in a larger supercell of 190 atoms", "program": "Our DFT code, after the semilocal runs in VASP 6.6.1, with our own scripts for the search, the relaxations and the size correction", "known_error": "As it's run here, against 9 measured levels of interstitials (all in Si or Ge), this method was 0.13 eV off on average, or 12% of the gap (28% at worst), where guessing mid-gap is 26% off. Any that it didn't find in the gap (2) count as at its edge. That missed our pass mark, since it lacked over a fifth of the levels. It gave no value for 1 more. The tests of the method as it's run here weren't blind: the calculation, and our rules for which values count, were refined after results on those cases had been seen, though nothing was fitted to them."}, "values": {"host_band_gap_eV": 8.12, "stable_charges": [5, 4, 3, 1, -1, -3], "transition_levels": [{"charges": "+5/+4", "above_valence_band_eV": 2.06, "below_conduction_band_eV": 6.06}, {"charges": "+4/+3", "above_valence_band_eV": 2.11, "below_conduction_band_eV": 6.01}, {"charges": "+3/+1", "above_valence_band_eV": 4.72, "below_conduction_band_eV": 3.4}, {"charges": "+1/-1", "above_valence_band_eV": 5.57, "below_conduction_band_eV": 2.55}, {"charges": "-1/-3", "above_valence_band_eV": 5.66, "below_conduction_band_eV": 2.46}], "capture_of_a_carrier": {"charge_before": 4, "captures": "electron", "zero_phonon_line_eV": 6.01, "relaxation_energy_eV": 1.91, "mean_phonon_energy_meV": 95, "huang_rhys_factor": 20.1, "classical_barrier_to_nonradiative_capture_eV": 2.21, "emission_peak_if_radiative_eV": 4.1, "emission_width_at_300_K_eV": 1.03}}}, "DD-RSH-CAM": {"method": {"name": "DD-RSH-CAM supercell at one k-point, with the atoms relaxed from where r²SCAN left them after a search in PBEsol, and from the structures that were supplied afterwards, and corrected for its size, with r²SCAN's changes of energy in a larger supercell of 190 atoms", "program": "Our DFT code, after the semilocal runs in VASP 6.6.1, with our own scripts for the search, the relaxations and the size correction", "known_error": "As it's run here, against 9 measured levels of interstitials (all in Si or Ge), this method was 0.23 eV off on average, or 20% of the gap (54% at worst), and mostly too high, where guessing mid-gap is 26% off. Any that it didn't find in the gap (2) count as at its edge. That missed our pass mark, since it lacked over a fifth of the levels. It gave no value for 1 more. The tests of the method as it's run here weren't blind: the calculation, and our rules for which values count, were refined after results on those cases had been seen, though nothing was fitted to them."}, "values": {"host_band_gap_eV": 9.99, "stable_charges": [5, 3, 1, -3], "further_charges_may_be_stable": true, "transition_levels": [{"charges": "+5/+3", "above_valence_band_eV": 3.48, "below_conduction_band_eV": 6.51}, {"charges": "+3/+1", "above_valence_band_eV": 6.03, "below_conduction_band_eV": 3.96}, {"charges": "+1/-3", "above_valence_band_eV": 6.93, "below_conduction_band_eV": 3.06}]}}}, "formation_energy_from_the_elements_in_mid_gap": {"about": "The guest comes from its element at 0 K, and any atom that it replaces returns to its own, so no compound limits their chemical potentials. The Fermi level is in the middle of HSE06's gap, and each method has its own lowest charge there. The elements have r²SCAN's structures and magnetic orders in each method, but for weak moments and moves worth under 0.05 eV, and any change that r²SCAN found in a larger supercell is added in each. Unless it's noted otherwise, the r²SCAN and rev-vdW-DF2 values are VASP's, shifted by our DFT code's difference from it on single points in r²SCAN. The HSE06 value comes from the same code and supercells as its levels, with no dispersion forces. The rev-vdW-DF2 value comes from single points in VASP on r²SCAN's structures and spins, at each charge within 0.5 eV of the lowest in r²SCAN. HSE06's and rev-vdW-DF2's formation energies haven't been checked against measurements.", "r²SCAN": {"program": "VASP, shifted towards our DFT code", "charge": 3, "energy_eV": 7.53}, "HSE06": {"program": "our DFT code", "charge": 3, "energy_eV": 7.37, "by_charge_with_fermi_level_at_valence_band_top_eV": {"+5": -8.98, "+4": -6.92, "+3": -4.81, "+1": 4.63, "−1": 15.77, "−3": 27.08}}, "rev-vdW-DF2": {"program": "VASP, shifted towards our DFT code", "charge": 3, "energy_eV": 7.7}, "agreement": {"on_the_sign": "they agree", "spread_eV": 0.33, "spread_as_percent_of_the_mean_size": 4}}, "explaining_quantities": {"about": "These are for the first supercell, and the charges that came out stable, except those whose energy is only an estimate. Each functional relaxes from the last one's structure, and stops once it's predicted to gain under 8 meV more (16 in r²SCAN, after its first step), so distances may be a few hundredths of an Å off its own minimum, or still the last one's. One k-point can split bonds that should be equal, by as much as 6% for a soft centre in a narrow gap, and so a splitting of that size doesn't show a real distortion. A guest's move off its site may be false too. Orbitals are Kohn–Sham ones at the supercell's one k-point, which misses the band edges, and count from that functional's own valence-band top with no correction for the cell's charge, so they aren't transition levels. The nearest atoms needn't all be bonded.", "host_band_edges_on_r²SCAN's_structure_with_the_mean_potentials_aligned": {"r²SCAN": {"valence_band_top_eV": 0.0, "conduction_band_bottom_eV": 7.15}, "HSE06": {"valence_band_top_eV": -0.88, "conduction_band_bottom_eV": 7.23}}, "host_static_permittivity_in_r²SCAN_principal_values": [9.4, 9.4, 11.4], "r²SCAN": {"moments_and_shares": "within VASP's atomic spheres", "by_charge": {"+5": {"no_atom_moved_in_this_functional": true, "nearest_atoms_Å": {"O": [1.55, 1.66]}, "largest_move_of_a_host_atom_Å": 1.73, "the_cell's_moment_μB": 0, "highest_filled_orbital": {"eV": -0.14, "percent_on_the_guest": 0}, "lowest_empty_orbital": {"eV": 5.69, "percent_on_the_guest": 40}}, "+4": {"nearest_atoms_Å": {"O": [1.55, 1.55, 1.55, 2.44]}, "largest_move_of_a_host_atom_Å": 1.63, "the_cell's_moment_μB": 1, "moment_on_the_guest_μB": 0.33, "highest_filled_orbital": {"eV": 1.81, "percent_on_the_guest": 35}, "lowest_empty_orbital": {"eV": 4.1, "percent_on_the_guest": 44}}, "+3": {"nearest_atoms_Å": {"O": [1.6, 1.59, 1.59], "Al": [2.24]}, "the_cell's_moment_μB": 0, "highest_filled_orbital": {"eV": 2.25, "percent_on_the_guest": 34}, "lowest_empty_orbital": {"eV": 7.77, "percent_on_the_guest": 3}}, "+1": {"nearest_atoms_Å": {"O": [1.78, 1.78, 1.79], "Al": [2.15, 2.16]}, "largest_move_of_a_host_atom_Å": 0.84, "the_cell's_moment_μB": 0, "highest_filled_orbital": {"eV": 2.65, "percent_on_the_guest": 21}, "lowest_empty_orbital": {"eV": 7.75, "percent_on_the_guest": 4}}, "-1": {"nearest_atoms_Å": {"O": [1.63], "Al": [2.08, 2.19, 2.21]}, "largest_move_of_a_host_atom_Å": 1.63, "the_cell's_moment_μB": 0, "highest_filled_orbital": {"eV": 3.04, "percent_on_the_guest": 34}, "lowest_empty_orbital": {"eV": 6.87, "percent_on_the_guest": 20}}, "-3": {"nearest_atoms_Å": {"Al": [2.1, 2.12, 2.15, 2.19]}, "largest_move_of_a_host_atom_Å": 2.91, "the_cell's_moment_μB": 0, "highest_filled_orbital": {"eV": 2.85, "percent_on_the_guest": 52}, "lowest_empty_orbital": {"eV": 8.14, "percent_on_the_guest": 1}}}}, "HSE06": {"moments_and_shares": "Hirshfeld's and Voronoi's, in our DFT code", "by_charge": {"+5": {"nearest_atoms_Å": {"O": [1.55, 1.65]}, "largest_move_of_a_host_atom_Å": 1.74, "the_cell's_moment_μB": 0, "highest_filled_orbital": {"eV": -0.18, "percent_on_the_guest": 0}, "lowest_empty_orbital": {"eV": 6.99, "percent_on_the_guest": 33}}, "+4": {"nearest_atoms_Å": {"O": [1.55, 1.55, 1.55, 2.45]}, "largest_move_of_a_host_atom_Å": 1.62, "the_cell's_moment_μB": 1, "moment_on_the_guest_μB": 0.42, "highest_filled_orbital": {"eV": 1.98, "percent_on_the_guest": 37}, "lowest_empty_orbital": {"eV": 4.93, "percent_on_the_guest": 43}}, "+3": {"nearest_atoms_Å": {"O": [1.59, 1.59, 1.59], "Al": [2.23]}, "the_cell's_moment_μB": 0, "highest_filled_orbital": {"eV": 2.37, "percent_on_the_guest": 35}, "lowest_empty_orbital": {"eV": 8.78, "percent_on_the_guest": 2}}, "+1": {"nearest_atoms_Å": {"O": [1.77, 1.78, 1.78], "Al": [2.17, 2.17]}, "largest_move_of_a_host_atom_Å": 0.85, "the_cell's_moment_μB": 0, "highest_filled_orbital": {"eV": 2.9, "percent_on_the_guest": 25}, "lowest_empty_orbital": {"eV": 8.75, "percent_on_the_guest": 2}}, "-1": {"nearest_atoms_Å": {"O": [1.63], "Al": [2.09, 2.21, 2.22]}, "largest_move_of_a_host_atom_Å": 1.62, "the_cell's_moment_μB": 0, "highest_filled_orbital": {"eV": 3.29, "percent_on_the_guest": 38}, "lowest_empty_orbital": {"eV": 8.09, "percent_on_the_guest": 31}}, "-3": {"nearest_atoms_Å": {"Al": [2.12, 2.13, 2.16, 2.19]}, "largest_move_of_a_host_atom_Å": 2.91, "the_cell's_moment_μB": 0, "highest_filled_orbital": {"eV": 3.16, "percent_on_the_guest": 51}, "lowest_empty_orbital": {"eV": 9.11, "percent_on_the_guest": 1}}}}, "DD-RSH-CAM": {"moments_and_shares": "Hirshfeld's and Voronoi's, in our DFT code", "by_charge": {"+5": {"nearest_atoms_Å": {"O": [1.54, 1.6]}, "largest_move_of_a_host_atom_Å": 1.74, "the_cell's_moment_μB": 0, "highest_filled_orbital": {"eV": -0.21, "percent_on_the_guest": 0}, "lowest_empty_orbital": {"eV": 9.63, "percent_on_the_guest": 23}}, "+3": {"nearest_atoms_Å": {"O": [1.57, 1.57, 1.57], "Al": [2.24]}, "largest_move_of_a_host_atom_Å": 1.54, "the_cell's_moment_μB": 0, "highest_filled_orbital": {"eV": 2.69, "percent_on_the_guest": 37}, "lowest_empty_orbital": {"eV": 10.77, "percent_on_the_guest": 1}}, "+1": {"nearest_atoms_Å": {"O": [1.77, 1.77, 1.77], "Al": [2.17, 2.17]}, "largest_move_of_a_host_atom_Å": 0.85, "the_cell's_moment_μB": 0, "highest_filled_orbital": {"eV": 3.24, "percent_on_the_guest": 26}, "lowest_empty_orbital": {"eV": 10.76, "percent_on_the_guest": 1}}, "-3": {"nearest_atoms_Å": {"Al": [2.13, 2.15, 2.17, 2.19]}, "largest_move_of_a_host_atom_Å": 2.91, "the_cell's_moment_μB": 0, "highest_filled_orbital": {"eV": 3.55, "percent_on_the_guest": 52}, "lowest_empty_orbital": {"eV": 11.05, "percent_on_the_guest": 1}}}}}, "structure": {"host": {"relaxed_in": "r²SCAN", "relaxed_by": "our DFT code", "cell": {"a": 4.759, "c": 12.996}, "sites": [["Al", "12c", 0, 0, 0.1481], ["O", "18e", 0.3064, 0, 0.25]], "starting_structure": "a measured one from the Crystallography Open Database"}, "defect_in_r²SCAN": {"supercell_vectors_Å": [[-4.759, -8.244, 0.0], [-9.519, 0.0, 0.0], [-4.759, -2.748, -8.664]], "the_16_nearest_atoms_from_the_guest_by_charge_Å": {"+5": [["O", -0.91, 1.09, 0.56], ["O", 1.42, -0.15, 0.55], ["O", -0.74, -1.33, 0.31], ["O", 0.5, 0.81, -1.35], ["O", -1.8, -0.14, -1.76], ["O", 0.62, -1.74, -1.78], ["Al", -0.19, -0.33, -2.59], ["Al", 2.39, 1.2, -0.37], ["Al", -2.56, 1.16, -0.43], ["Al", -0.08, 2.57, 1.39], ["Al", -0.07, -2.97, -0.46], ["O", 0.64, 1.29, 2.69], ["O", 1.53, 2.61, 0.45], ["Al", 2.27, -1.63, 1.4], ["Al", -2.46, -1.54, 1.34], ["O", -1.74, -0.35, 2.67]], "+4": [["O", -0.78, 1.26, 0.48], ["O", 1.48, 0.04, 0.48], ["O", -0.7, -1.3, 0.48], ["O", 0.75, -1.5, -1.78], ["O", -1.68, 0.11, -1.78], ["O", 0.93, 1.4, -1.78], ["Al", 0.0, 0.0, -2.51], ["Al", 0.03, -2.8, -0.45], ["Al", 2.41, 1.43, -0.45], ["Al", -2.44, 1.38, -0.45], ["Al", 2.36, -1.4, 1.35], ["Al", -2.39, -1.35, 1.35], ["Al", 0.03, 2.74, 1.35], ["O", 0.94, -1.38, 2.67], ["O", -1.67, -0.12, 2.67], ["O", 0.73, 1.51, 2.67]], "+3": [["O", 1.49, 0.07, 0.56], ["O", -0.81, 1.26, 0.56], ["O", -0.69, -1.33, 0.56], ["Al", 0.0, 0.0, -2.24], ["O", 0.78, -1.6, -1.81], ["O", 1.0, 1.48, -1.81], ["O", -1.78, 0.13, -1.81], ["Al", 0.02, -2.79, -0.42], ["Al", -2.43, 1.37, -0.42], ["Al", 2.4, 1.42, -0.42], ["Al", 2.35, -1.38, 1.37], ["Al", 0.02, 2.73, 1.37], ["Al", -2.37, -1.35, 1.37], ["O", 0.94, -1.38, 2.7], ["O", -1.67, -0.12, 2.7], ["O", 0.73, 1.51, 2.7]], "+1": [["O", -0.89, 1.54, -0.01], ["O", 1.78, 0.0, 0.0], ["O", -0.89, -1.55, 0.0], ["Al", 0.0, 0.0, 2.15], ["Al", 0.0, 0.0, -2.16], ["O", 0.98, -1.45, 2.25], ["O", 0.76, 1.58, 2.25], ["O", -1.75, -0.13, 2.25], ["O", 0.98, 1.44, -2.26], ["O", 0.76, -1.58, -2.26], ["O", -1.75, 0.13, -2.26], ["Al", -0.01, 2.82, 0.87], ["Al", 2.44, -1.41, 0.87], ["Al", -2.44, 1.41, -0.88], ["Al", 2.44, 1.4, -0.88], ["Al", -2.44, -1.42, 0.87]], "-1": [["O", 0.56, -1.31, -0.81], ["Al", 1.02, 1.56, -0.92], ["Al", 0.94, -1.76, 0.9], ["Al", -1.71, 0.01, -1.4], ["Al", -1.67, -0.24, 1.44], ["O", -2.42, 1.21, 0.02], ["O", -0.88, 1.35, 2.18], ["O", -0.7, 1.34, -2.27], ["O", -2.39, -1.42, 0.07], ["O", 1.65, 0.18, -2.25], ["O", 1.59, -0.28, 2.3], ["O", 0.05, 2.84, -0.01], ["O", 2.58, 1.21, 0.01], ["O", -0.69, -1.57, 2.28], ["O", -1.1, -1.54, -2.28], ["O", 2.64, -1.42, 0.16]], "-3": [["Al", 0.67, 1.71, 1.02], ["Al", -1.92, 0.08, -0.91], ["Al", 0.74, -1.13, 1.68], ["Al", 0.62, -1.47, -1.5], ["O", -0.13, -2.72, -0.17], ["O", 1.59, 0.09, -2.29], ["O", -1.07, -1.21, -2.28], ["O", 1.26, 0.43, 2.46], ["O", 2.48, -0.79, 1.06], ["Al", 2.76, -0.01, -0.58], ["O", -1.01, -1.43, 2.24], ["O", -1.07, 1.39, -2.25], ["O", 2.32, 1.68, 0.03], ["O", -0.89, 1.58, 2.27], ["O", -0.32, 2.95, 0.03], ["O", -2.54, 1.6, -0.03]]}}}, "notes": {"on all the methods": ["Charges from +5 to −3 were calculated, in a supercell of 80 atoms whose images lie 9.5 Å apart. There, at one mean-value k-point, away from Γ, VASP relaxed 151 defect structures with PBEsol, and then, with r²SCAN, the best at each charge that the defect held. A relaxation stops, often at its first step in the second functional, once it is predicted to gain under 4 meV more in the first or 8 meV in the second (16 after its first step), and that gain is counted. One that runs out of steps may have up to 50 meV left. The size correction (after Kumagai and Oba) uses a static permittivity of 9.4 to 11.4 by axis. Of the structures in PBEsol, 84 began from random places, at charges of +5, +4, +3, +1, 0, −1 and −3. Where PBEsol left other forms near the best there, the lowest few were relaxed in r²SCAN too. Last, 20 in PBEsol began from the best structure of a nearby charge, which led to a lower state at a charge of +5, +4, −2 and −3. That stage, with its finds carried to nearby charges, lowered the first supercell's own state by 0.35 eV at +5, 1.74 eV at +4, 2.14 eV at +3, 2.08 eV at +2, 1.67 eV at +1, 0.62 eV at −2 and 1.58 eV at −3. Since the first supercell's size can decide between close structures, two more of them, at a charge of +5, were relaxed in r²SCAN in a larger one too. No clearly lower state came of that. After all that, three more structures were supplied, since other runs of ours suggested a lower state or a further stable charge. At +5 there was one that we had reached by relaxations, at this charge or others, from a structure that a separate search of ours by DFT had found for the same defect in another supercell. At −2 and −3 there were two that we had reached by relaxations, at this charge or others, from a starting structure with the guest in a host atom's place and that atom beside it. Each was relaxed in r²SCAN in the first supercell and, if it was sound there, in the larger one, which decides. That lowered r²SCAN's own state by 0.30 eV at +5, 0.54 eV at −2 and 0.96 eV at −3. Each form that we had reached so was also tried in PBEsol at any nearby charge where it seemed promising, and only the best were supplied.", "But for what was supplied, only its likeliest places and some random ones were calculated, so a lower one may have been missed.", "A guest that takes a host atom's site, and leaves that atom between the others, can count as this defect too, but the search often misses such forms. The values aren't compared with those of the two as separate defects, which may cost less.", "Only the nearest neighbours are listed, so longer bonds may be left out.", "Every value leaves out spin–orbit coupling, which in r²SCAN hardly changes the host's gap.", "The host was relaxed with its symmetry kept. On a coarser k-mesh that both codes took, VASP's gap with the supercell's PAW files differs from our DFT code's in HSE06 by −0.025 eV (−0.3%), and in DD-RSH-CAM by −0.117 eV (−1.2%). The conduction-band bottom is set by our DFT code's gap, so depths below it from VASP's cells would change by as much against VASP's own.", "DD-RSH-CAM's share of exact exchange comes from the electronic permittivity in r²SCAN, and wasn't made self-consistent. Fitted to the screening in the random-phase approximation on r²SCAN's bands, its inverse range is 1.56 Å⁻¹.", "The search can still miss a lower structure. In 91 settled defects of a random sample, twelve further random starting structures at each charge that they held lowered the least energy at some Fermi level by over 0.1 eV in 11, in r²SCAN's first supercell. The median of those falls was 0.4 eV (17% of the gap), and the largest 1.9 eV. Counting unstable charges too, 27 of 424 states fell by over 0.1 eV. This record's values include no such further random structures.", "At a charge of +5, the search's last stage replaced its earlier state, for a gain of under 0.5 eV. That earlier state could still be the lower in a larger supercell or a hybrid.", "To scale any error here, 0.1 eV is 1.2% of this crystal's gap in HSE06. The tests and other runs of ours that the methods' notes cite mostly used earlier builds of the programs."], "on r²SCAN": ["Aligned by the mean electrostatic potential, HSE06's valence-band top lies 0.88 eV below r²SCAN's, and its conduction-band bottom 0.07 eV above r²SCAN's, whose gap is 7.15 eV with the supercell's settings. Unless it is said below, a deep level stays put while those edges move, so its depth changes by that edge's shift.", "With r²SCAN, VASP also relaxed the states that are stable or nearly so in a larger supercell, of 190 atoms whose images lie 12.7 Å apart, and corrected them likewise. That changed their energies by +0.09 eV at +5, −0.16 eV at +4, −0.25 eV at +3, −0.21 eV at +2, −0.21 eV at +1, −0.16 eV at 0, −0.27 eV at −1, −0.11 eV at −2 and −0.16 eV at −3. The results include those changes, while the structures and the relaxation that follows a capture are the first cell's. Any other charge takes the change of the nearest one that was repeated. Counting from the valence-band top, the first cell alone gave (+5/+4) at 2.14 eV; (+4/+3) at 2.41 eV; (+3/+1) at 4.72 eV; (+1/−1) at 5.65 eV; (−1/−3) at 5.71 eV. A still larger cell might move (+5/+4) and the formation energy by up to as much again, either way.", "The level (+3/+1) takes more than one electron at once (negative U), and there the charge +2 lies 0.84 eV higher. The level (+1/−1) takes more than one electron at once (negative U), and there the charge 0 lies 1.07 eV higher. The level (−1/−3) takes more than one electron at once (negative U), and there the charge −2 lies 0.86 eV higher.", "At a charge of −3, it has 4 Al at 2.10 to 2.19 Å, and one O atom has moved 2.9 Å away from it. At a charge of −1, it has 1 O at 1.63 Å, and one O atom has moved 1.6 Å away from it. At a charge of +1, it has 3 O at 1.78 Å and 2 Al at 2.16 Å, and 2 Al atoms have moved 0.8 Å away from it. At a charge of +3, it has 3 O at 1.59 Å, and 2 Al atoms have moved 1.4 to 1.5 Å away from it. At a charge of +4, with one unpaired electron and 44% of the atoms' spin on one P, it has 3 O at 1.55 Å, and 2 Al atoms have moved 1.5 to 1.6 Å away from it.", "Of that relaxation, 0.46 eV is the correction for the cell's size, mostly for the ions' polarisation beyond it. The motion and its forces are only those within the cell. By the forces that set off that motion, the phonons' mean energy is 93 meV, and so the Huang–Rhys factor is 22. The two states' parabolas cross 1.7 eV up, which is the classical barrier to capture without light. Any error in HSE06's gap passes into these energies. Stiff modes rule the phonons' mean energy, so the Huang–Rhys factor is a lower bound. In our tests of an earlier version of this method in GaN, emission peaks were 0.15 to 0.9 eV too low, or 4 to 26% of its gap.", "At a charge of +5 the correction for the cell's size is 5.5 eV. It takes the charge as a point, and hasn't been tested here at so high a charge, so what rests on that state is less sure than usual.", "With the Fermi level at the valence-band top, the formation energy is 11.55 eV at a charge of 0. By these runs that charge is never stable.", "With the Fermi level less than 1.77 eV above the valence-band top its energy is below zero, so it would form until it had pushed the Fermi level back.", "The size correction reaches 5.5 eV in the first supercell, so the energy at a charge of +5, +4 and +3 is less sure. Its structure at a charge of +5 isn't described here, and may differ by bonds that are broken or made. HSE06 often makes so wide a gap too narrow, by a few tenths of an eV or, in the widest, by over 2 eV, so levels may lie further from one edge or both than is given, and one just inside the true gap may be missed. The edges' error also passes into the formation energies of charged states, and of those with a shallow or localised carrier.", "The chemical potentials rest on energies at 0 K in r²SCAN, by our DFT code, of the elements, the host and any competing phases, each relaxed within its symmetry and searched for lower magnetic states in small cells. Those phases were picked from lists of known and predicted crystals by earlier calculations and learned potentials' estimates, so one may have been missed. Unmeasured cells that seem to be only the host with a little of the guest weren't counted.", "At a charge of −1 and −3 it has in effect taken one O's site in the first supercell, so the atom without a site is the host's."], "on HSE06": ["Our DFT code then relaxed the perfect cell and twelve of the defect's structures in HSE06, on the same lattice. The perfect cell's atoms hardly moved. The valence-band top and the gap of 8.12 eV are HSE06's by our DFT code for the crystal's own cell, whose atoms were relaxed likewise, but on a k-mesh and with its symmetry kept. That widened the gap by 0.01 eV.", "At each structure's end our DFT code searched for a lower electronic state, with the net spin free. The atoms were held in that search, so it can miss a state that is lower only once they have moved. For the states that count it found none more than 0.03 eV lower.", "Last, this hybrid relaxed the defect straight from each supplied structure. At +5, −2 and −3 that gave the state that counts, whose gain on relaxing is from there.", "With r²SCAN, VASP also relaxed the states that are stable or nearly so in a larger supercell, of 190 atoms whose images lie 12.7 Å apart, and corrected them likewise. That changed their energies by +0.09 eV at +5, −0.16 eV at +4, −0.25 eV at +3, −0.21 eV at +2, −0.21 eV at +1, −0.16 eV at 0, −0.27 eV at −1, −0.11 eV at −2 and −0.16 eV at −3. HSE06 wasn't run in that cell, and its energies at those charges are given the same changes. A still larger cell might move a level by up to as much again, either way. Any other charge takes the change of the nearest one that was repeated.", "It takes more than one electron at once (negative U), and there the charge +2 lies 0.97 eV higher. (+1/−1) lies 5.57 eV above the valence-band top and 2.55 eV below the conduction-band bottom. It takes more than one electron at once (negative U), and there the charge 0 lies 1.19 eV higher. (−1/−3) lies 5.66 eV above the valence-band top and 2.46 eV below the conduction-band bottom. It takes more than one electron at once (negative U), and there the charge −2 lies 0.97 eV higher.", "Counting from the valence-band top, the study from r²SCAN's energies, in HSE06's gap of 8.11 eV on r²SCAN's structure, has (+5/+4) at 1.89 eV; (+4/+3) at 2.32 eV; (+3/+1) at 4.74 eV; (+1/−1) at 5.62 eV; (−1/−3) at 5.76 eV.", "At a charge of −3, it has 4 Al at 2.12 to 2.19 Å, and one O atom has moved 2.9 Å away from it. At a charge of −1, it has 1 O at 1.63 Å, and one O atom has moved 1.6 Å away from it. At a charge of +1, it has 3 O at 1.78 Å, and 2 Al atoms have moved 0.8 Å away from it. At a charge of +3, it has 3 O at 1.59 Å, and 2 Al atoms have moved 1.4 to 1.5 Å away from it. At a charge of +4, with one unpaired electron and 43% of the atoms' spin on one P, it has 3 O at 1.55 Å, and 2 Al atoms have moved 1.5 to 1.6 Å away from it.", "The defect's own relaxation in HSE06 gained 0.01 eV at +5, 0.01 eV at +4, 0.01 eV at +3, 0.03 eV at +2, 0.01 eV at +1, 0.02 eV at 0, 0.02 eV at −1, 0.01 eV at −2 and 0.00 eV at −3.", "At a charge of +4 the defect can capture an electron from the conduction-band bottom, which frees 6.01 eV. The atoms then move, by 1.7 amu^½ Å in mass-weighted distance, and give 1.91 eV to phonons, so the emission peaks at 4.10 eV. Of that relaxation, 0.45 eV is the correction for the cell's size, mostly for the ions' polarisation beyond it. The motion and its forces are only those within the cell. By the forces that set off that motion, the phonons' mean energy is 95 meV, and so the Huang–Rhys factor is 20. That makes the band 1.00 eV wide at half its height in the cold, and 1.03 eV at 300 K. The two states' parabolas cross 2.2 eV up, which is the classical barrier to capture without light. Any error in HSE06's gap passes into these energies. Stiff modes rule the phonons' mean energy, so the Huang–Rhys factor is a lower bound. This hybrid's light, as it's calculated here, wasn't checked against measurement.", "At a charge of +5 the correction for the cell's size is 3.9 eV. It takes the charge as a point, and hasn't been tested here at so high a charge, so what rests on that state is less sure than usual.", "The charge +4 is stable by only 0.02 eV, which is within this method's error, so it may not be stable at all. HSE06 often makes so wide a gap too narrow, by a few tenths of an eV or, in the widest, by over 2 eV, so levels may lie further from one edge or both than is given, and one just inside the true gap may be missed.", "At a charge of −1 and −3 it has in effect taken one O's site in the first supercell, so the atom without a site is the host's."], "on DD-RSH-CAM": ["Our DFT code then relaxed the perfect cell and twelve of the defect's structures in DD-RSH-CAM, on the same lattice. The perfect cell's atoms hardly moved. The valence-band top and the gap of 9.99 eV are DD-RSH-CAM's by our DFT code for the crystal's own cell, whose atoms were relaxed likewise, but on a k-mesh and with its symmetry kept. That widened the gap by 0.01 eV. DD-RSH-CAM's share of exact exchange falls from 100% at short range to 32% at long range, which is the inverse of the crystal's electronic permittivity, and is half way between at 0.3 Å.", "At each structure's end our DFT code searched for a lower electronic state, with the net spin free. The atoms were held in that search, so it can miss a state that is lower only once they have moved. For the states that count it found none more than 0.03 eV lower.", "Last, this hybrid relaxed the defect straight from each supplied structure. At +5, −2 and −3 that gave the state that counts, whose gain on relaxing is from there.", "With r²SCAN, VASP also relaxed the states that are stable or nearly so in a larger supercell, of 190 atoms whose images lie 12.7 Å apart, and corrected them likewise. That changed their energies by +0.09 eV at +5, −0.16 eV at +4, −0.25 eV at +3, −0.21 eV at +2, −0.21 eV at +1, −0.16 eV at 0, −0.27 eV at −1, −0.11 eV at −2 and −0.16 eV at −3. DD-RSH-CAM wasn't run in that cell, and its energies at those charges are given the same changes. A still larger cell might move a level by up to as much again, either way. Any other charge takes the change of the nearest one that was repeated.", "As the Fermi level rises through the gap, the defect's charge goes from +5 to +3, then +1, then −3. (+5/+3) lies 3.48 eV above the valence-band top and 6.51 eV below the conduction-band bottom. It takes more than one electron at once, but there the charge +4 lies 0.09 eV higher, so near that a negative U isn't shown. (+3/+1) lies 6.03 eV above the valence-band top and 3.96 eV below the conduction-band bottom. It takes more than one electron at once (negative U), and there the charge +2 lies 0.98 eV higher. (+1/−3) lies 6.93 eV above the valence-band top and 3.06 eV below the conduction-band bottom. It takes more than one electron at once (negative U), and there the charge 0 lies 1.35 eV higher, −1 lies 0.06 eV higher and −2 lies 1.05 eV higher.", "Counting from the valence-band top, the study from r²SCAN's energies, in HSE06's gap of 8.1 eV, has (+5/+4) at 1.89 eV; (+4/+3) at 2.32 eV; (+3/+1) at 4.74 eV; (+1/−1) at 5.62 eV; (−1/−3) at 5.76 eV.", "At a charge of −3, it has 4 Al at 2.13 to 2.19 Å, and one O atom has moved 2.9 Å away from it. At a charge of +1, it has 3 O at 1.77 Å, and 2 Al atoms have moved 0.8 Å away from it. At a charge of +3, it has 3 O at 1.57 Å, and 2 Al atoms have moved 1.4 to 1.5 Å away from it.", "At a charge of −1 it can rearrange, but the best such structure that was found misses being stable by 0.06 eV where it comes nearest: it has 1 O at 1.61 Å, and one O atom has moved 1.6 Å away from it.", "The defect's own relaxation in DD-RSH-CAM gained 0.08 eV at +5, 0.05 eV at +4, 0.04 eV at +3, 0.09 eV at +2, 0.04 eV at +1, 0.14 eV at 0, 0.08 eV at −1, 0.06 eV at −2 and 0.06 eV at −3.", "The following capture's numbers are only for information, and aren't settled, since one of its two states isn't counted as stable. At a charge of +5 the defect can capture an electron from the conduction-band bottom, which frees 6.41 eV. The atoms then move, by 4.1 amu^½ Å in mass-weighted distance, and give 4.24 eV to phonons, so the emission peaks at 2.18 eV. That relaxation includes its change of +0.37 eV from the first supercell to the larger one in r²SCAN, since that cell changed the two charges' energies unequally. Of the first supercell's 3.87 eV, 0.10 eV is the correction for the cell's size, mostly for the ions' polarisation beyond it. The motion and its forces are only those within the cell. By the forces that set off that motion, the phonons' mean energy is 49 meV, and so the Huang–Rhys factor is 86. That makes the band 1.07 eV wide at half its height in the cold, and 1.25 eV at 300 K. The two states' parabolas cross 0.28 eV up, which is the classical barrier to capture without light. Any error in DD-RSH-CAM's gap passes into these energies. This capture is at the level (+5/+4), 3.58 eV above the valence-band top and 6.41 eV below the conduction-band bottom. That isn't among the levels above, since the state at a charge of +4 misses being stable by 0.09 eV where it comes nearest.", "At a charge of +5 the correction for the cell's size is 3.9 eV. It takes the charge as a point, and hasn't been tested here at so high a charge, so what rests on that state is less sure than usual.", "In our tests on oxides of Zn, Cd or main-group metals, DD-RSH-CAM's gap was usually wider than the measured one, in nine of them by 0.7 eV on average. So this gap may be too wide, and levels may lie nearer one edge or both than is given.", "At a charge of −3 it has in effect taken one O's site in the first supercell, so the atom without a site is the host's."]}, "run_times": ["HSE06 single point, with a search for lower states, in our DFT code, 2 runs (80 to 81 atoms): 83 to 145 s each on 8 vCPUs (AMD EPYC, Intel Xeon).", "HSE06 relaxation, with a search for lower states, in our DFT code, 6 runs (80 to 81 atoms): 60 to 345 s each on 8 vCPUs (AMD EPYC, Intel Xeon).", "HSE06 band edges of the host in our DFT code (10 atoms): 10 s on 16 vCPUs (AMD EPYC).", "HSE06 relaxation of the host's own cell in our DFT code (10 atoms): 27 s on 8 vCPUs (Intel Xeon).", "HSE06 band edges of the host in our DFT code (10 atoms): 23 s on 8 vCPUs (AMD EPYC).", "HSE06 relaxation, with a search for lower states, in our DFT code, 5 runs (81 atoms): 15 to 26 s each on one H200.", "DD-RSH-CAM single point, with a search for lower states, in our DFT code (80 atoms): 190 s on 8 vCPUs (AMD EPYC).", "DD-RSH-CAM relaxation, with a search for lower states, in our DFT code, 5 runs (80 to 81 atoms): 142 to 521 s each on 8 vCPUs (AMD EPYC, Intel Xeon).", "DD-RSH-CAM band edges of the host in our DFT code (10 atoms): 16 s on 16 vCPUs (AMD EPYC).", "DD-RSH-CAM relaxation of the host's own cell in our DFT code (10 atoms): 128 s on 8 vCPUs (Intel Xeon).", "DD-RSH-CAM band edges of the host in our DFT code (10 atoms): 110 s on 8 vCPUs (Intel Xeon).", "DD-RSH-CAM relaxation, with a search for lower states, in our DFT code, 5 runs (81 atoms): 21 to 29 s each on one H200.", "HSE06 relaxation, with a search for lower states, in our DFT code, 3 runs (81 atoms): 13 to 17 s each on one H100.", "DD-RSH-CAM relaxation, with a search for lower states, in our DFT code, 3 runs (81 atoms): 20 to 54 s each on one H100.", "DD-RSH-CAM single point, with a search for lower states, in our DFT code (81 atoms): 17 s on one H100.", "HSE06 single point of a reference in our DFT code (4 atoms): 20 s on 8 vCPUs (AMD EPYC).", "r²SCAN single point, with a search for lower states, in our DFT code, 7 runs (80 to 81 atoms): 25 to 61 s each on 8 vCPUs (AMD EPYC, AMD EPYC 9755, Intel Xeon).", "r²SCAN single point of a reference in our DFT code (4 atoms): 3 s on 8 vCPUs (AMD EPYC).", "G₀W₀ of the host in our DFT code (10 atoms): 29 s on 16 vCPUs (Intel Xeon).", "G₀W₀ of a doped supercell in our DFT code, 5 runs (81 atoms): 51 to 104 s each on 16 vCPUs (AMD EPYC, AMD EPYC 9755)."]}